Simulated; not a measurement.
{"formula": "CdZnS2", "space_group": "Pna2_1", "property": "Seebeck coefficient against doping and temperature", "of": {"carriers": "holes"}, "method": {"name": "Boltzmann equation at a constant relaxation time, on HSE06's bands with spin–orbit coupling, as our own script fitted them to its levels and r²SCAN's", "program": "The DFT code and BoltzTraP2 26.3.1", "known_error": "In our only tests with gaps over 1 eV in r²SCAN, on three oxides and TiCoSb, whose gaps reach 2.2 eV, it fell short of all 14 measured coefficients, typically by a third."}, "notes": ["BoltzTraP2 interpolated the bands from 93 k-points that symmetry leaves distinct, and misses further points near the edges by about 1 meV.", "Each mass is that of one parabolic band with as many holes and the same conductivity or Seebeck coefficient.", "The values without an axis are for grains of all orientations side by side.", "While one sign of carrier conducts, the coefficient depends on how the relaxation time changes with energy, and not on its length. The second set of values has scattering in proportion to the density of states, which in doped crystals missed measurements by more, nearly always falling short, and sometimes had the wrong sign.", "Doping only moves the Fermi level in the static crystal's bands, which is crude at 10²¹ per cm³. Phonon drag and polarons are left out, and whether the crystal can be so doped or so heated isn't calculated.", "The remaining notes are on the crystal's structure and ground state.", "The gap in r²SCAN is typically 20 to 30% too narrow, by our tests."], "caution": "Some of these results are doubtful; see the notes after them.", "structure": {"cell": {"a": 6.866, "b": 7.988, "c": 6.5}, "sites": [["Cd", "4a", 0.0876, 0.1235, 0], ["Zn", "4a", 0.0781, 0.6261, -0.0003], ["S", "4a", 0.0678, 0.6115, 0.6402], ["S", "4a", 0.097, 0.1386, 0.6083]], "relaxed_in": "r²SCAN", "starting_structure": "a calculated one from the Alexandria database"}, "values": {"net_doping_per_cm3": [1e+18, 1e+19, 1e+20, 1e+21], "seebeck_coefficient_microvolt_per_K": {"300 K": [552, 357, 179, 67], "600 K": [667, 470, 278, 117], "900 K": [727, 528, 333, 152]}, "seebeck_coefficient_with_scattering_by_density_of_states_microvolt_per_K": {"300 K": [454, 265, 114, 45], "600 K": [584, 388, 205, 78], "900 K": [654, 456, 265, 105]}, "seebeck_coefficient_by_axis_microvolt_per_K": {"a": {"300 K": [541, 347, 173, 64], "600 K": [659, 461, 270, 114], "900 K": [720, 522, 327, 150]}, "b": {"300 K": [552, 357, 177, 68], "600 K": [665, 467, 276, 113], "900 K": [722, 524, 328, 146]}, "c": {"300 K": [567, 371, 191, 70], "600 K": [681, 484, 291, 123], "900 K": [738, 540, 344, 160]}}, "conductivity_over_relaxation_time_1e18_per_ohm_m_s": {"300 K": [0.024, 0.24, 2.4, 23], "600 K": [0.023, 0.23, 2.3, 23], "900 K": [0.023, 0.23, 2.3, 23]}, "conductivity_over_relaxation_time_by_axis_1e18_per_ohm_m_s": {"a": {"300 K": [0.029, 0.28, 2.7, 24], "600 K": [0.026, 0.26, 2.5, 24], "900 K": [0.024, 0.24, 2.4, 23]}, "b": {"300 K": [0.025, 0.25, 2.5, 24], "600 K": [0.024, 0.24, 2.4, 23], "900 K": [0.023, 0.23, 2.3, 22]}, "c": {"300 K": [0.019, 0.19, 2.0, 23], "600 K": [0.021, 0.21, 2.1, 23], "900 K": [0.022, 0.22, 2.2, 22]}}, "fermi_level_below_the_valence_band_top_eV": {"300 K": [-0.09, -0.03, 0.04, 0.2], "600 K": [-0.25, -0.13, 0.0, 0.19], "900 K": [-0.44, -0.26, -0.07, 0.16]}, "conductivity_mass_in_electron_masses": {"300 K": [1.2, 1.2, 1.2, 1.2], "600 K": [1.2, 1.2, 1.2, 1.2], "900 K": [1.2, 1.2, 1.2, 1.3]}, "seebeck_mass_in_electron_masses": {"300 K": [1.6, 1.6, 1.7, 2.3], "600 K": [1.9, 1.9, 2.0, 2.2], "900 K": [2.0, 2.0, 2.0, 2.1]}, "highest_power_factor_over_relaxation_time_1e10_W_per_m_K2_s": {"300 K": 11, "600 K": 32, "900 K": 52}, "doping_at_that_power_factor_per_cm3": {"300 K": 8e+20, "600 K": 9e+20, "900 K": 1e+21}, "seebeck_coefficient_at_that_power_factor_microvolt_per_K": {"300 K": 75, "600 K": 124, "900 K": 152}, "with_a_coefficient_of_at_least_100_microvolt_per_K": {"highest_power_factor_over_relaxation_time_1e10_W_per_m_K2_s": {"300 K": 10}, "doping_at_that_power_factor_per_cm3": {"300 K": 4e+20}, "seebeck_coefficient_at_that_power_factor_microvolt_per_K": {"300 K": 101}}, "gap_of_these_bands_eV": 2.67}, "ground_state": {"method": "r²SCAN", "program": "dft", "energy_above_hull_meV_per_atom": 6, "magnetic_order": "none"}, "notes_on_the_results": {"notes": ["The bands are r²SCAN's, corrected by a fit to HSE06's own levels at 38 k-points. Near the edges the fit misses a point that is left out of it by about 3 meV, on average.", "The bands have a gap of 2.67 eV, against a gap of 2.06 eV in r²SCAN with spin–orbit coupling.", "Within 0.3 eV of their top, the valence bands have maxima at Γ (one valley), at Γ (one valley, 0.02 eV lower) and at Γ (one valley, 0.10 eV lower).", "The highest power factor is sought among the dopings of 10¹⁷ to 10²¹ per cm³ that give the coefficient the carriers' own sign, and leave the Fermi level within 0.5 eV of the gap. At 900 K it is still rising at one of those limits. At 300 K its coefficient is under 100 μV/K in size, so the carriers' own conduction of heat would leave a poor thermoelectric."]}, "run_times": {"this_property": ["r²SCAN+SOC single point with band energies, 6 runs (16 atoms, 36 k-points): from 16 s (bands at 4 k-points) to 60 s (bands at 61 k-points) on 16 vCPUs (AMD EPYC), summing to 3.1 min.", "Gaussian-process model of a hybrid's correction to the bands, 3 runs: 1 to 2 s each on 4 vCPUs (AMD EPYC), summing to 4 s.", "HSE06+SOC single point with band energies, 5 runs (16 atoms, 3×3×3 k-mesh, bands at 6 k-points, light settings): 2.0 to 2.5 min each on 32 vCPUs (AMD EPYC), summing to 12 min.", "BoltzTraP2, band interpolation and Boltzmann transport (16 atoms, 18 bands, 93 irreducible k-points): 4 s on 4 vCPUs (AMD EPYC).", "BoltzTraP2, band interpolation and search for valleys (16 atoms, 18 bands, 93 irreducible k-points): 2 s on 4 vCPUs (AMD EPYC).", "Together these used 7.0 vCPU-hours."]}}